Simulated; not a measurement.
{"material": "amorphous Bi₅₉La₄₁ oxide", "family": "optical oxide films and glasses", "design": {"base": "Bi", "second": "La", "second_percent": 41, "third": null, "third_percent": 0, "fourth": null, "fourth_percent": 0}, "nominal_atomic_percent": {"Bi": 23.6, "La": 16.4, "O": 60.0}, "method": "One cell of this glass, which learned potentials quenched from the melt and DFT then relaxed. One cell's values scatter about the glass's. Springs kept the hot anions from pairing. So fast a quench leaves more disorder than a real glass has, and the composition may really crystallise or unmix. VASP then calculated the cells in r²SCAN+rVV10 at one k-point, without spin. A cell counts as relaxed if no force is over 0.15 eV/Å. A learned potential proposes how the ions follow a strain or a field, and directions in which it slides are pinned. That can leave one cell's modulus a fifth too high. The moduli are Voigt's averages, an upper bound. Neighbours are counted within 1.32 times the cation's usual distance to its three nearest anions, and their means are over the cations. The mean bond length averages each kind of bond's median. The formation energy is from the elements' crystals and molecules, whose runs had their own cutoff and k-meshes, with no correction. The electrons' responses are plain r²SCAN's. The spectrum is of independent electrons on a finer mesh, with the empty bands raised by HSE06's shift. Tauc's line is fitted where α is 30,000 to 200,000 per cm, and no gap is given where it ends well below the cells' lowest transitions. The index is at 633 nm, from ε∞ in a finite field, with that spectrum's dispersion.", "check_against_measurements": {"summary": "Against measurements on dense films and bulk glasses of oxides and oxynitrides, this method's mean error, and its root-mean-square error in a change, were: density 1% low and 5% (45 cases); Young's modulus 18% low and 21% (29 cases); index 1% high and 3% (34 cases); dielectric constant κ 3% low and 37% (76 cases); Tauc gap 13% low and 23% (31 cases, and 1 with no value). Over amorphous materials of all sorts, they were 1% high and 2% for 50 bond lengths, and 1% high and 13% for 53 coordination numbers. No formation energy or thermal conductivity was compared.", "properties": {"density": {"bar": "met", "least_change_taken_as_resolved": "12%"}, "Young's modulus": {"bar": "missed, with an error in a change of 21% (23% among films), against a bar of 11% and 64% for predicting no change", "least_change_taken_as_resolved": "26%"}, "refractive index": {"bar": "missed, with an error in a change of 4.1% among films, against a bar of 3.5% and 19% for predicting no change", "least_change_taken_as_resolved": "7%"}, "dielectric constant κ": {"bar": "missed, with an error in a change of 37% (45% among films), against a bar of 15% and 90% for predicting no change", "least_change_taken_as_resolved": "57%"}, "Tauc gap": {"bar": "missed, with an error in a change of 23%, against a bar of 9% and 39% for predicting no change", "least_change_taken_as_resolved": "26%"}, "mean bond length": {"bar": "missed, with an error in a change of 2.7% among films, against a bar of 2% and 22% for predicting no change", "least_change_taken_as_resolved": "4%"}, "mean coordination number": {"bar": "missed, with an error in a change of 13% (15% among films), against a bar of 10% and 69% for predicting no change", "least_change_taken_as_resolved": "17%"}}}, "atoms_in_the_cell": {"Bi": 24, "La": 16, "O": 60}, "density_g_per_cm3": 7.607, "youngs_modulus_gpa": 54.512, "mean_coordination": 5.475, "mean_bond_length_angstrom": 2.352, "formation_energy_ev_per_atom": -2.246, "bulk_modulus_gpa": 41.936, "shear_modulus_gpa": 21.238, "failures": [], "structure_from_the_learned_potential": {"cubic_cell_side_angstrom": 12.431, "positions_angstrom": {"Bi": [[10.55, 4.201, 0.596], [6.393, 1.436, 8.754], [8.479, 0.914, 5.598], [2.753, 11.295, 4.477], [8.967, 0.743, 11.437], [10.866, 7.434, 2.309], [6.432, 12.036, 2.171], [2.288, 7.367, 1.066], [8.51, 9.346, 4.131], [11.734, 7.788, 11.172], [7.279, 6.951, 0.564], [2.336, 7.816, 5.51], [12.176, 11.063, 7.034], [3.371, 10.422, 0.222], [7.064, 4.022, 6.278], [0.295, 5.485, 7.598], [3.579, 4.778, 7.784], [4.202, 5.025, 3.109], [9.156, 5.507, 8.817], [2.86, 0.011, 8.234], [7.323, 3.912, 11.233], [10.565, 0.668, 2.439], [1.38, 4.207, 11.397], [8.591, 11.208, 8.424]], "La": [[7.556, 3.043, 2.669], [5.687, 9.831, 10.05], [1.387, 1.483, 1.588], [8.768, 9.873, 0.167], [9.982, 5.524, 5.066], [4.611, 1.682, 4.365], [5.099, 8.641, 3.143], [4.553, 1.516, 11.897], [10.707, 2.267, 8.73], [5.724, 10.865, 6.331], [0.008, 11.426, 11.302], [0.536, 4.722, 3.266], [0.422, 2.02, 5.628], [4.573, 6.094, 10.986], [5.832, 7.327, 6.678], [2.118, 8.699, 8.995]], "O": [[11.949, 0.257, 0.93], [6.392, 9.118, 7.971], [2.787, 3.663, 4.002], [9.31, 7.444, 0.469], [2.488, 2.604, 12.116], [3.213, 6.884, 7.281], [8.531, 3.568, 4.785], [4.317, 1.056, 9.461], [2.283, 6.314, 2.858], [10.672, 5.886, 7.384], [7.387, 9.498, 2.349], [2.608, 5.605, 12.36], [10.945, 9.764, 11.874], [4.103, 8.164, 10.141], [11.416, 0.782, 6.988], [0.544, 6.719, 9.319], [0.225, 3.68, 0.989], [2.626, 0.736, 3.507], [3.794, 12.426, 6.196], [8.684, 3.694, 7.814], [1.012, 9.045, 11.064], [5.569, 1.625, 1.992], [10.499, 5.28, 2.405], [9.064, 7.367, 3.735], [6.76, 1.395, 10.896], [1.274, 9.132, 6.756], [6.473, 1.277, 6.095], [11.937, 6.708, 4.044], [9.798, 2.463, 1.637], [5.435, 5.428, 8.326], [6.498, 11.751, 8.537], [10.289, 4.282, 10.042], [8.923, 12.169, 0.9], [0.256, 3.404, 8.0], [12.242, 1.842, 3.389], [12.305, 6.775, 0.561], [1.07, 12.03, 5.781], [5.219, 11.592, 3.956], [6.899, 8.699, 11.779], [5.777, 3.719, 4.136], [5.121, 11.571, 0.109], [0.765, 11.144, 8.867], [8.68, 0.861, 8.444], [8.121, 11.307, 6.138], [11.935, 4.098, 5.223], [3.738, 10.635, 8.67], [4.487, 7.354, 1.128], [4.024, 9.119, 5.429], [3.34, 10.006, 2.28], [4.711, 6.576, 4.459], [5.331, 3.796, 11.729], [6.718, 8.902, 5.024], [7.779, 6.017, 6.275], [2.972, 4.821, 9.729], [7.959, 4.365, 0.748], [8.351, 11.276, 10.664], [10.95, 0.582, 10.423], [2.188, 12.133, 0.039], [7.879, 0.791, 3.536], [7.03, 6.042, 11.075]]}}, "structure_relaxed_by_dft": {"cubic_cell_side_angstrom": 12.141, "positions_angstrom": {"Bi": [[10.339, 4.263, 0.509], [6.731, 1.729, 8.43], [8.242, 1.04, 5.407], [2.584, 10.835, 4.022], [8.906, 0.893, 11.226], [10.587, 7.237, 2.582], [6.209, 11.655, 2.113], [1.835, 7.272, 1.132], [8.317, 8.983, 4.681], [11.524, 7.362, 10.711], [7.211, 6.896, 0.857], [2.482, 7.375, 5.29], [11.961, 10.488, 6.656], [3.274, 10.061, 0.059], [6.62, 4.111, 5.795], [0.553, 5.249, 7.308], [3.82, 3.86, 8.129], [3.837, 4.926, 2.772], [8.841, 5.189, 8.465], [2.546, 0.087, 8.136], [7.084, 4.176, 10.854], [10.003, 0.612, 2.404], [1.256, 4.077, 10.995], [8.469, 10.819, 8.155]], "La": [[7.151, 3.019, 2.203], [5.821, 9.975, 10.072], [1.043, 1.239, 1.279], [8.831, 9.771, 0.285], [9.683, 5.172, 5.131], [4.347, 1.68, 4.118], [5.149, 8.395, 3.151], [4.506, 1.763, 11.551], [10.844, 2.192, 8.261], [5.379, 10.718, 6.305], [12.077, 11.002, 10.744], [0.37, 4.345, 3.346], [0.793, 1.48, 5.107], [4.396, 6.189, 11.077], [5.81, 7.201, 7.427], [2.319, 8.489, 8.679]], "O": [[11.089, 11.999, 0.744], [6.851, 9.186, 8.097], [2.589, 3.461, 3.965], [9.224, 7.409, 0.681], [2.261, 2.335, 11.666], [3.463, 6.921, 7.112], [8.103, 3.536, 4.378], [4.451, 1.977, 8.941], [1.894, 6.081, 2.873], [10.592, 5.586, 7.379], [7.512, 9.592, 2.826], [2.336, 5.589, 12.139], [10.549, 9.3, 10.917], [4.508, 8.026, 9.605], [0.151, 0.534, 7.123], [0.795, 6.591, 8.982], [0.219, 3.504, 1.021], [2.36, 0.717, 3.181], [3.027, 0.212, 6.016], [8.455, 3.574, 7.126], [1.138, 8.569, 10.912], [5.232, 1.511, 1.776], [10.251, 5.088, 2.464], [8.724, 7.041, 3.733], [6.863, 1.705, 10.797], [1.315, 8.948, 6.481], [6.274, 1.606, 6.061], [11.568, 6.328, 4.349], [9.434, 2.381, 1.324], [5.576, 4.96, 8.604], [6.458, 11.762, 8.375], [9.703, 3.69, 9.756], [8.199, 12.038, 0.959], [0.75, 3.5, 8.45], [11.746, 1.746, 3.125], [11.894, 6.565, 0.62], [0.273, 11.258, 4.742], [4.872, 11.453, 4.072], [6.753, 8.92, 12.1], [5.514, 3.72, 3.741], [4.747, 11.506, 11.683], [1.058, 10.636, 8.62], [8.792, 0.846, 7.826], [7.765, 11.136, 5.888], [11.705, 3.528, 5.525], [3.879, 10.553, 8.276], [4.247, 7.17, 1.195], [3.787, 9.042, 5.004], [3.556, 9.955, 2.13], [4.387, 6.396, 4.21], [5.363, 3.98, 12.056], [6.367, 8.606, 5.318], [7.638, 6.028, 6.353], [3.152, 4.467, 9.963], [8.004, 4.618, 0.613], [8.225, 11.072, 10.42], [10.941, 0.679, 9.955], [1.79, 11.497, 0.019], [7.301, 0.864, 3.424], [6.812, 6.365, 10.988]]}}, "run_times": ["melt and quench on the learned potential PET-MAD-S 1.6 (with VASP's single points, to correct its pressure), 6 runs (100 atoms): 11,305 to 23,577 s each on 4 vCPUs (AMD EPYC).", "r²SCAN+rVV10 relaxation in VASP, 6 runs (100 atoms): 1,705 to 6,920 s each on 16 vCPUs (AMD EPYC, Intel Xeon).", "r²SCAN response to a field in VASP, 3 runs (100 atoms): 1,840 to 7,085 s each on 16 vCPUs (AMD EPYC, Intel Xeon).", "a step, with no result: 7,970 s on 16 vCPUs (AMD EPYC).", "r²SCAN+rVV10 force constants in VASP, 3 runs (100 atoms): 1,109 to 1,415 s each on 16 vCPUs (AMD EPYC).", "r²SCAN+rVV10 elastic constants in VASP, 5 runs (100 atoms): 1,072 to 3,132 s each on 16 vCPUs (AMD EPYC, Intel Xeon).", "HSE06 levels in VASP, 3 runs (100 atoms): 291 to 536 s each on 16 vCPUs (AMD EPYC, Intel Xeon).", "r²SCAN optical spectrum in VASP, 3 runs (100 atoms): 1,408 to 2,041 s each on 16 vCPUs (AMD EPYC, Intel Xeon)."]}